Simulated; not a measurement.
{"series": "Ions by the loss of Br from GaClₙBr, in the gas", "what_changes": "the number of Cl ligands, n", "about": "These values are gathered from the members' own records, and the series may have further members that aren't given here. A pair of members is compared in the methods that have both. The methods disagree on it if two put it in opposite orders, each by more than any stated margin, and it's otherwise too close to tell if one is within that margin. Signs are counted likewise. A percentage is null where the mean size is within the margin. Agreement between methods doesn't show that they're right.", "quantities": [{"quantity": "the threshold at 0 K of dissociative attachment, with the electron on what is lost, in eV", "methods_and_checks": ["A threshold is the least energy that an electron has to bring for the parts at rest, with no barrier or resonance calculated, and a negative one means that the step gives out energy. Single points in PySCF, in a triple-zeta basis with diffuse functions (quadruple zeta for CCSD(T)), on ωB97X-D3(BJ) structures, with a shared spin–orbit shift and, unless the value is vertical, zero-point energy. A member may never have been made. Each ion has the lowest form that any start reached. Other isomers weren't searched for, and may lie lower. Thresholds of attachment aren't checked against measurements."], "members": [{"member": "e⁻ + GaBr → Ga + Br⁻", "ωB97M-V": 0.85, "PBE0-D3(BJ)": 0.91, "r²SCAN-D4": 0.92, "B2GP-PLYP-D3(BJ)": 0.95, "CCSD(T)": 0.85}, {"member": "e⁻ + GaClBr → GaCl + Br⁻", "ωB97M-V": -1.87, "PBE0-D3(BJ)": -1.65, "r²SCAN-D4": -1.59, "B2GP-PLYP-D3(BJ)": -1.73, "CCSD(T)": -1.85}, {"member": "e⁻ + GaCl2Br → GaCl2 + Br⁻", "ωB97M-V": 0.23, "PBE0-D3(BJ)": 0.25, "r²SCAN-D4": 0.21, "B2GP-PLYP-D3(BJ)": 0.32, "CCSD(T)": 0.32}], "agreement": {"margin": 0.05, "all methods": {"on_each_member's_sign": {"agree": 3, "disagree": 0}, "on_each_pair's_order": {"agree": 3, "disagree": 0}}, "PBE0-D3(BJ) against ωB97M-V": {"on_each_member's_sign": {"agree": 3, "disagree": 0}, "on_each_pair's_order": {"agree": 3, "disagree": 0}, "mean_difference": 0.1, "mean_absolute_difference_as_percent_of_the_mean_size": 10.2, "mean_absolute_difference_in_changes_between_members_as_percent_of_their_mean_size": 7.4}, "r²SCAN-D4 against ωB97M-V": {"on_each_member's_sign": {"agree": 3, "disagree": 0}, "on_each_pair's_order": {"agree": 3, "disagree": 0}, "mean_difference": 0.11, "mean_absolute_difference_as_percent_of_the_mean_size": 12.5, "mean_absolute_difference_in_changes_between_members_as_percent_of_their_mean_size": 11.0}, "B2GP-PLYP-D3(BJ) against ωB97M-V": {"on_each_member's_sign": {"agree": 3, "disagree": 0}, "on_each_pair's_order": {"agree": 3, "disagree": 0}, "mean_difference": 0.11, "mean_absolute_difference_as_percent_of_the_mean_size": 11.2, "mean_absolute_difference_in_changes_between_members_as_percent_of_their_mean_size": 1.8}, "CCSD(T) against ωB97M-V": {"on_each_member's_sign": {"agree": 3, "disagree": 0}, "on_each_pair's_order": {"agree": 3, "disagree": 0}, "mean_difference": 0.0367, "mean_absolute_difference_as_percent_of_the_mean_size": 3.7, "mean_absolute_difference_in_changes_between_members_as_percent_of_their_mean_size": 3.3}}}, {"quantity": "the threshold at 0 K of dissociative ionisation, in eV", "methods_and_checks": ["A threshold is the least energy that an electron has to bring for the parts at rest, with no barrier or resonance calculated, and a negative one means that the step gives out energy. Single points in PySCF, in a triple-zeta basis with diffuse functions (quadruple zeta for CCSD(T)), on ωB97X-D3(BJ) structures, with a shared spin–orbit shift and, unless the value is vertical, zero-point energy. A member may never have been made. Each ion has the lowest form that any start reached. Other isomers weren't searched for, and may lie lower. The check that follows covers only the members that are marked as within it. On 16 measured thresholds of dissociative ionisation (of halomethanes, three hydrides and three carbonyls), ωB97M-V is off by a mean of 0.25 eV (2.1%), which passes the limit of 3% that was set beforehand, as do its trends."], "members": [{"member": "e⁻ + GaBr → Ga⁺ + Br + 2 e⁻", "ωB97M-V": 9.99, "PBE0-D3(BJ)": 10.21, "r²SCAN-D4": 10.41, "B2GP-PLYP-D3(BJ)": 10.13, "CCSD(T)": 10.09}, {"member": "e⁻ + GaClBr → GaCl⁺ + Br + 2 e⁻", "ωB97M-V": 11.29, "PBE0-D3(BJ)": 11.42, "r²SCAN-D4": 11.58, "B2GP-PLYP-D3(BJ)": 11.35, "CCSD(T)": 11.35}, {"member": "e⁻ + GaCl2Br → GaCl2⁺ + Br + 2 e⁻", "ωB97M-V": 11.59, "PBE0-D3(BJ)": 11.69, "r²SCAN-D4": 11.81, "B2GP-PLYP-D3(BJ)": 11.66, "CCSD(T)": 11.7}], "agreement": {"margin": 0.05, "all methods": {"on_each_member's_sign": {"agree": 3, "disagree": 0}, "on_each_pair's_order": {"agree": 3, "disagree": 0}}, "PBE0-D3(BJ) against ωB97M-V": {"on_each_member's_sign": {"agree": 3, "disagree": 0}, "on_each_pair's_order": {"agree": 3, "disagree": 0}, "mean_difference": 0.15, "mean_absolute_difference_as_percent_of_the_mean_size": 1.4, "mean_absolute_difference_in_changes_between_members_as_percent_of_their_mean_size": 7.5}, "r²SCAN-D4 against ωB97M-V": {"on_each_member's_sign": {"agree": 3, "disagree": 0}, "on_each_pair's_order": {"agree": 3, "disagree": 0}, "mean_difference": 0.31, "mean_absolute_difference_as_percent_of_the_mean_size": 2.8, "mean_absolute_difference_in_changes_between_members_as_percent_of_their_mean_size": 12.5}, "B2GP-PLYP-D3(BJ) against ωB97M-V": {"on_each_member's_sign": {"agree": 3, "disagree": 0}, "on_each_pair's_order": {"agree": 3, "disagree": 0}, "mean_difference": 0.09, "mean_absolute_difference_as_percent_of_the_mean_size": 0.8, "mean_absolute_difference_in_changes_between_members_as_percent_of_their_mean_size": 5.0}, "CCSD(T) against ωB97M-V": {"on_each_member's_sign": {"agree": 3, "disagree": 0}, "on_each_pair's_order": {"agree": 3, "disagree": 0}, "mean_difference": 0.09, "mean_absolute_difference_as_percent_of_the_mean_size": 0.8, "mean_absolute_difference_in_changes_between_members_as_percent_of_their_mean_size": 3.1}}}, {"quantity": "the threshold at 0 K of dissociative attachment, with the electron on what remains, in eV", "methods_and_checks": ["A threshold is the least energy that an electron has to bring for the parts at rest, with no barrier or resonance calculated, and a negative one means that the step gives out energy. Single points in PySCF, in a triple-zeta basis with diffuse functions (quadruple zeta for CCSD(T)), on ωB97X-D3(BJ) structures, with a shared spin–orbit shift and, unless the value is vertical, zero-point energy. A member may never have been made. Each ion has the lowest form that any start reached. Other isomers weren't searched for, and may lie lower. Thresholds of attachment aren't checked against measurements."], "members": [{"member": "e⁻ + GaBr → Ga⁻ + Br", "note": "One determinant may give only part of the spin–orbit lowering of the free Ga⁻, so thresholds that produce it may be too high.", "ωB97M-V": 3.9, "PBE0-D3(BJ)": 3.84, "r²SCAN-D4": 3.83, "B2GP-PLYP-D3(BJ)": 4.01, "CCSD(T)": 3.86}, {"member": "e⁻ + GaClBr → GaCl⁻ + Br", "ωB97M-V": 1.2, "PBE0-D3(BJ)": 1.34, "r²SCAN-D4": 1.42, "B2GP-PLYP-D3(BJ)": 1.34, "CCSD(T)": 1.23}, {"member": "e⁻ + GaCl2Br → GaCl2⁻ + Br", "ωB97M-V": 0.35, "PBE0-D3(BJ)": 0.54, "r²SCAN-D4": 0.59, "B2GP-PLYP-D3(BJ)": 0.52, "CCSD(T)": 0.48}], "agreement": {"margin": 0.05, "all methods": {"on_each_member's_sign": {"agree": 3, "disagree": 0}, "on_each_pair's_order": {"agree": 3, "disagree": 0}}, "PBE0-D3(BJ) against ωB97M-V": {"on_each_member's_sign": {"agree": 3, "disagree": 0}, "on_each_pair's_order": {"agree": 3, "disagree": 0}, "mean_difference": 0.09, "mean_absolute_difference_as_percent_of_the_mean_size": 7.2, "mean_absolute_difference_in_changes_between_members_as_percent_of_their_mean_size": 7.0}, "r²SCAN-D4 against ωB97M-V": {"on_each_member's_sign": {"agree": 3, "disagree": 0}, "on_each_pair's_order": {"agree": 3, "disagree": 0}, "mean_difference": 0.13, "mean_absolute_difference_as_percent_of_the_mean_size": 9.7, "mean_absolute_difference_in_changes_between_members_as_percent_of_their_mean_size": 8.7}, "B2GP-PLYP-D3(BJ) against ωB97M-V": {"on_each_member's_sign": {"agree": 3, "disagree": 0}, "on_each_pair's_order": {"agree": 3, "disagree": 0}, "mean_difference": 0.14, "mean_absolute_difference_as_percent_of_the_mean_size": 7.7, "mean_absolute_difference_in_changes_between_members_as_percent_of_their_mean_size": 1.7}, "CCSD(T) against ωB97M-V": {"on_each_member's_sign": {"agree": 3, "disagree": 0}, "on_each_pair's_order": {"agree": 3, "disagree": 0}, "mean_difference": 0.04, "mean_absolute_difference_as_percent_of_the_mean_size": 3.7, "mean_absolute_difference_in_changes_between_members_as_percent_of_their_mean_size": 4.8}}}]}